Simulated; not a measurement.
{"formula": "Mg2Pd6P", "space_group": "Immm", "property": "plasma frequency and Fermi velocity", "method": {"name": "r²SCAN", "program": "The DFT code and BoltzTraP2 26.3.1", "known_error": "In our tests on 28 metals, its plasma frequencies missed the measured ones by 13% in the median and were mostly too high, most of all in the magnets Fe and FeSn, at 1.7 and 2.6 times the measured."}, "notes": ["BoltzTraP2 interpolated the bands from 1634 irreducible k-points. The sums over the Fermi surface are at 300 K, without spin–orbit coupling. The plasma frequency is Drude's, unscreened. All electrons are taken to have one mean free path λ, which isn't calculated. Correlations that make electrons heavier are left out."], "values": {"plasma_frequency_eV": 3.82, "rms_fermi_velocity_1e5_m_per_s": 4.52, "resistivity_times_mean_free_path_1e-16_ohm_m2": 16.7, "lowest_plasma_frequency_eV": 3.52, "highest_plasma_frequency_eV": 4.09, "resistivity_times_mean_free_path_along_best_axis_1e-16_ohm_m2": 14.3, "resistivity_times_mean_free_path_along_worst_axis_1e-16_ohm_m2": 20.7}, "structure": {"cell": {"a": 5.797, "b": 5.969, "c": 8.302}, "sites": [["Mg", "4i", 0, 0, 0.2474], ["Pd", "4j", 0.5, 0, 0.2657], ["Pd", "8n", 0.2379, 0.2684, 0], ["P", "2b", 0, 0.5, 0.5]], "relaxed_in": "r²SCAN", "starting_structure": "a calculated one from the Alexandria database"}, "ground_state": {"method": "r²SCAN", "program": "dft", "energy_above_hull_meV_per_atom": 23, "magnetic_order": "none"}, "notes_on_the_results": {"notes": ["The plasma frequency is 4.09 eV along b, 3.82 along c and 3.52 along a, with a root mean square of 3.82. On their own k-mesh, these sums have 0.44 states per eV and atom at the Fermi level.", "The resistivity times λ is 14.3 × 10⁻¹⁶ Ω m² along b, 16.4 along c and 20.7 along a, with a harmonic mean of 16.7."]}, "run_times": {"this_property": ["r²SCAN single point with band energies (9 atoms, 300 k-points, bands at 95 k-points): 20 s on 4 vCPUs (AMD EPYC).", "r²SCAN single point with band energies, 3 runs (9 atoms, 300 k-points): from 11 s (bands at 244 k-points) to 17 s (bands at 621 k-points) on 16 vCPUs (AMD EPYC), summing to 42 s.", "BoltzTraP2, band interpolation and Boltzmann transport, 4 runs (9 atoms, 5 bands): from 5 s (244 irreducible k-points) to 18 s (1,634 irreducible k-points) on 4 vCPUs, summing to 38 s.", "r²SCAN single point with band energies, 4 runs (9 atoms, 300 k-points): from 15 s (bands at 320 k-points) to 19 s (bands at 817 k-points) on 16 vCPUs (AMD EPYC), summing to 67 s.", "Together these used 33 vCPU-minutes."]}}